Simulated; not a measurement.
{"formula": "LaZn3P3", "space_group": "Pnma", "property": "refractive index and optical absorption", "method": {"name": "r²SCAN by independent particles, moved to HSE06's gap, without excitons, local fields, phonons or spin–orbit coupling", "program": "dft", "known_error": "In our tests on 54 crystals with direct gaps over 1.2 eV, it missed the refractive index measured below the gap by 3% on average, while Abbe numbers were about a quarter too high, and absorption near the edge was often only half the measured."}, "notes": ["r²SCAN misplaces the f levels of La, so the transitions from or to them are unreliable.", "Coordinates of k are in the reciprocal axes of the conventional cell."], "caution": "Some of these results are doubtful; see the notes after them.", "structure": {"cell": {"a": 12.206, "b": 3.972, "c": 11.276}, "sites": [["La", "4c", 0.1597, 0.25, 0.0624], ["Zn", "4c", 0.052, 0.25, 0.7647], ["Zn", "4c", 0.2193, 0.25, 0.3487], ["Zn", "4c", 0.4319, 0.25, 0.965], ["P", "4c", 0.1361, 0.25, 0.5652], ["P", "4c", 0.3557, 0.25, 0.7658], ["P", "4c", 0.4111, 0.25, 0.3796]], "relaxed_in": "r²SCAN", "starting_structure": "a guess, made by putting other elements into another crystal's structure, and relaxing or resizing it with learned potentials"}, "values": {"refractive_index_at_long_wavelengths": 3.63, "electronic_permittivity": 13.2, "refractive_index_at_589_nm": 4.26, "refractive_index_at_589_nm_by_polarisation": {"along a": 4.4, "along b": 4.22, "along c": 4.16}, "birefringence_at_long_wavelengths": 0.131, "birefringence_at_589_nm": 0.241, "abbe_number": null, "onset_of_direct_absorption_at_1_per_μm_eV": 1.05, "onset_above_band_gap_eV": 0.5, "onset_of_direct_absorption_at_10_per_μm_eV": 1.91, "direct_absorption_at_589_nm_per_μm": 11, "efficiency_of_an_ideal_solar_cell_0.5_μm_thick_by_direct_absorption_percent": 12.6}, "ground_state": {"method": "r²SCAN", "program": "dft", "energy_above_hull_meV_per_atom": 0, "magnetic_order": "none"}, "notes_on_the_results": {"notes": ["Every transition is moved up by 0.21 eV, which makes the least direct gap 0.73 eV, as in HSE06. The band gap in HSE06 is 0.55 eV, and without phonons nothing is absorbed between the two.", "The transition across r²SCAN's least direct gap, at a point near k = (0.37, 0, 0), is weak: its Kane energy 2|p|²/m is 0.01 eV, as a mean over polarisations (0.00 along a, 0.02 along b and 0.02 along c). Several states lie at each end, and the Kane energy is summed over those at one end. The first transition at that point whose mean Kane energy is 1 eV or more lies 0.86 eV higher.", "Direct absorption that is under 1 per μm, but can still matter in a thick piece, begins at the least direct gap of 0.73 eV.", "Some polarisation reaches 1 per μm at 0.98 eV, and at 1.10 eV all of them do, a spread of 0.12 eV. By axis, it is first reached at 0.98 eV along a, 1.10 eV along b and 1.04 eV along c.", "Up to 8 eV, the mean ε₂, smoothed by 0.1 eV, has a peak of 19 at 3.6 eV.", "Light of 589 nm lies above the direct gap, so the index there is the real part of a complex one, which we haven't tested and which can change fast with the wavelength. The mean index rises by 0.3055 from 656 to 486 nm, for an Abbe number of 10.7, which doesn't count, since the crystal absorbs at or near those wavelengths.", "Sunlight (AM1.5G) offers 64.8 mA/cm² above the band gap of 0.55 eV, of which a film 500 nm thick on a mirror, with no reflection at its front, absorbs 49.0 by direct transitions. With only the radiative loss of a perfect absorber with that gap, a film's efficiency would be 12.6%.", "The onsets share the error of HSE06's gap. In our tests on 27 semiconductors to which it gave under 1 eV, HSE06 missed the measured gap by 0.2 eV on average.", "The remaining notes are on the crystal's structure and ground state.", "In r²SCAN, a gap as narrow as this crystal's is often half the real one, or less."]}, "run_times": {"this_property": ["HSE06 single point with band energies (28 atoms, 32 k-points, bands at 2 k-points): 42 s on 32 vCPUs (AMD EPYC).", "r²SCAN single point with independent-particle optics (28 atoms, 72 k-points, 278 bands, k·p interpolation between the k-points): 56 s on 16 vCPUs (AMD EPYC).", "r²SCAN single point with independent-particle optics (28 atoms, 72 k-points, 1 k-point for the optics, 87 empty bands): 40 s on 16 vCPUs (AMD EPYC).", "Together these used 48 vCPU-minutes."]}}